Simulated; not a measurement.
{"material": "amorphous SiO₂/largely crystalline HfO₂ with an oxide layer of 75% Ta and 25% Pm", "family": "dipole layers between amorphous silica and largely crystalline hafnia", "design": {"dopant": "Pm", "codopant": "Ta", "share": 75}, "added_cations_1e14_per_cm2": {"Pm": 1.81, "Ta": 5.44}, "method": "Learned potentials made this structure. NEP89 quenched the two films, and PET-MAD relaxed them, and then, with every mass set to 25 u, melted the middle of the stack at 5000 K, held it at 3200 K for 4.5 ps, cooled it to 1400 K in 9 ps and then to 100 K, and relaxed it. r²SCAN in our DFT code at 500 eV (PAW, Γ point, dipole correction) then relaxed it for up to 12 steps, towards 0.12 eV/Å. Atoms tagged 0 stayed where the potentials put them, and those tagged 2 moved as one body. The undoped stacks' and crystalline oxides' values were calculated beforehand in our DFT code, with the same PAW files. A threshold shift is the vacuum step of a blank, which is the same stack with a layer of HfO₂, less this stack's. The learned potential is poor for open 4f shells, so it melted La in place of Pm, and only the DFT relaxation tells the two apart. There Pm is trivalent, with its 4f electrons held in the core, so their levels are left out of the gap.", "check_against_measurements": "This method missed its check: for six elements, differences between mean shifts were 0.32 V off, where 0.25 was allowed and predicting no change gives 0.44. That supports a large change's direction, and not its size. The other quantities are unchecked. No measured shift was compared for Pm.", "limits": "There is no silicon channel, gate metal or fixed charge, and the layer was put at the interface by hand. The potentials have no explicit long-range electrostatics. PET-MAD's energies favour large dipoles more than r²SCAN's do, so it probably exaggerates differences between layers. The slab's free faces can set its gap. The melt's height is fixed by an assumed volume for each oxide, which the added thickness mostly repeats.", "note": "This is one small glass. Its step scatters from glass to glass by 0.6 to 1.2 V, depending on the layer, so only the mean of many is a prediction. A state's shares are as our DFT code divides it among the atoms, and another division would give other shares.", "caution": "Some of these results are doubtful; see the notes after them.", "zero_of_the_shifts": "The blank only adds HfO₂ to HfO₂, which should shift nothing, yet its vacuum step lies 0.26 ± 0.05 V from that of the stack with no layer, for an unknown cause. So the zero of these shifts is unsure by about that much, and those from the blank were mostly more negative than the measured ones. This layer's mean shift is negative from the blank and positive from the stack with no layer, so the calculation doesn't show which way it moves a threshold.", "threshold_shift_of_all_cells_V": {"mean": -0.23, "standard_error": 0.068, "cells": 128, "mean_from_the_stack_with_no_layer": 0.035}, "r2SCAN": {"vacuum_step_hafnia_less_silica_eV": -1.371, "slab_gap_eV": 3.934, "highest_filled_state_shares": {"O": 0.94, "Si": 0.0, "Hf": 0.05, "Ta": 0.0, "Pm": 0.0}, "lowest_empty_state_shares": {"O": 0.34, "Si": 0.01, "Hf": 0.06, "Ta": 0.59, "Pm": 0.01}, "threshold_shift_V": -0.252, "largest_force_left_eV_per_angstrom": 0.077, "dopants": {"Pm": {"effective_coordination_number": 4.46, "oxygen_bond_angstrom": 2.318, "share_of_its_oxygens_on_Si": 0.3, "share_of_its_oxygens_on_Hf": 0.4}, "Ta": {"effective_coordination_number": 4.76, "oxygen_bond_angstrom": 1.919, "share_of_its_oxygens_on_Si": 0.38, "share_of_its_oxygens_on_Hf": 0.35}}, "Si_O_Si_bridges": 41, "oxygens_on_one_Si": 14, "O_O_bonds": 0}, "structure_from_the_learned_potentials": {"cell_angstrom": [10.5, 10.5, 30.0], "elements": "O Si O Si O O O Si Si Si Si O O O O O O O Si O O O O O O O O Si Si O O O Si Si Si Si O O O O O Si O Si Si O O Si O O O Si Si Si O O Si O O O O O O O O O O Si Si O O Si O O O O Hf O Hf O Hf O O O O O O O Hf O O O O Hf O Hf Hf Hf Hf Hf O O O O O O O O Hf Hf O O O O O O O O Hf Hf O O Hf O Hf O O Hf O Hf O Hf O O Hf O Hf O Hf Hf O Hf O O O Ta O O O O O Ta O Ta O O Ta O O Pm Ta Ta Pm O O O O O O O", "tags": "11100011011101111000110011011101001011001111000111100000000100000100000112211211111112122112122122112222121111211122211212222222211211212212112211111111111111111111111111", "positions_angstrom": [[9.588, 10.17, 16.171], [1.735, 3.037, 11.054], [6.971, 2.493, 10.332], [8.991, 2.382, 6.551], [5.299, 9.043, 7.45], [9.316, 6.219, 5.465], [0.232, 2.424, 11.018], [9.629, 1.303, 11.323], [4.609, 7.704, 8.033], [4.742, 6.914, 13.036], [7.282, 2.8, 11.936], [1.927, 6.74, 9.899], [9.418, 9.768, 7.812], [10.282, 0.008, 12.003], [7.183, 5.62, 10.164], [2.81, 9.724, 13.018], [4.081, 5.298, 9.914], [3.86, 3.095, 8.338], [1.38, 1.75, 6.91], [6.755, 5.609, 5.457], [3.503, 7.004, 11.984], [4.432, 7.789, 9.637], [10.026, 8.776, 5.464], [5.055, 3.831, 6.198], [7.871, 4.306, 12.195], [8.89, 0.834, 9.956], [8.08, 2.36, 7.904], [3.47, 6.732, 10.4], [0.46, 9.658, 15.493], [7.883, 7.023, 12.503], [10.437, 7.407, 7.662], [8.524, 1.837, 12.375], [5.292, 5.45, 6.131], [2.692, 6.386, 6.482], [2.573, 0.716, 9.634], [8.342, 5.941, 9.09], [5.655, 5.676, 12.4], [9.818, 5.828, 9.944], [0.071, 2.704, 6.823], [8.96, 0.892, 5.846], [1.859, 4.03, 9.78], [1.513, 7.157, 17.29], [2.144, 3.708, 12.432], [0.423, 6.903, 10.482], [9.948, 10.167, 6.314], [8.339, 5.241, 7.65], [8.464, 3.611, 5.632], [7.608, 1.496, 9.202], [0.698, 7.365, 12.026], [9.904, 8.512, 18.648], [6.023, 2.576, 12.861], [4.161, 2.634, 6.816], [5.199, 0.071, 7.965], [8.218, 5.172, 6.031], [0.951, 0.298, 6.311], [2.693, 2.35, 6.144], [10.4, 7.28, 6.032], [2.547, 5.174, 7.575], [3.906, 0.121, 8.943], [10.391, 8.42, 10.043], [8.208, 7.57, 8.931], [5.4, 6.366, 7.498], [3.919, 6.022, 5.447], [6.625, 0.3, 8.672], [1.715, 1.569, 8.473], [1.921, 9.971, 10.486], [4.995, 1.237, 6.839], [9.597, 8.398, 8.662], [3.162, 4.442, 8.902], [3.12, 7.67, 7.376], [1.366, 6.71, 5.63], [7.208, 5.717, 11.808], [1.659, 0.323, 15.514], [1.78, 9.654, 24.548], [1.781, 6.156, 24.553], [0.045, 0.954, 18.94], [3.855, 4.318, 20.493], [1.778, 2.654, 24.549], [6.649, 9.911, 19.21], [10.411, 6.212, 20.868], [3.889, 0.749, 20.438], [2.817, 5.967, 20.477], [5.317, 2.616, 20.927], [5.37, 6.301, 20.776], [0.301, 6.085, 17.12], [4.185, 4.407, 22.539], [4.89, 7.501, 18.377], [9.435, 4.412, 22.538], [2.931, 7.905, 24.124], [5.287, 9.555, 20.764], [0.098, 9.627, 20.89], [9.438, 7.904, 22.539], [8.1, 6.317, 17.362], [2.927, 0.905, 24.121], [6.706, 0.907, 22.736], [1.393, 2.513, 19.236], [0.345, 9.654, 23.019], [5.596, 6.156, 23.023], [3.799, 7.654, 20.272], [9.092, 7.88, 20.448], [9.432, 0.911, 22.536], [1.46, 4.407, 22.734], [9.471, 9.658, 24.487], [9.469, 2.659, 24.489], [8.071, 2.746, 20.741], [9.473, 6.156, 24.495], [8.98, 3.516, 16.134], [7.417, 8.013, 19.028], [1.193, 9.67, 19.215], [9.301, 4.472, 20.477], [6.71, 4.408, 22.733], [2.75, 2.585, 20.735], [0.128, 2.688, 20.896], [2.771, 9.462, 20.528], [4.181, 0.906, 22.539], [7.032, 6.156, 24.552], [4.222, 9.657, 24.497], [2.02, 7.816, 18.718], [6.579, 2.638, 19.311], [8.177, 0.907, 24.121], [2.488, 0.8, 18.864], [4.222, 6.154, 24.492], [8.181, 7.905, 24.123], [1.465, 7.906, 22.733], [2.928, 4.404, 24.123], [7.029, 2.658, 24.55], [6.712, 7.905, 22.735], [5.592, 2.657, 23.023], [7.031, 9.655, 24.549], [9.188, 1.012, 20.444], [8.074, 9.79, 20.664], [5.593, 9.655, 23.024], [5.282, 0.95, 19.023], [5.431, 5.467, 16.853], [0.342, 2.657, 23.02], [7.835, 1.093, 18.842], [8.179, 4.407, 24.122], [1.456, 0.906, 22.732], [8.543, 8.358, 17.079], [0.344, 6.157, 23.023], [2.846, 6.53, 16.651], [6.574, 6.108, 18.984], [4.187, 7.912, 22.542], [4.219, 2.656, 24.491], [4.252, 6.391, 14.482], [7.393, 8.226, 14.03], [0.482, 9.132, 13.981], [10.439, 4.006, 18.732], [8.835, 7.782, 15.174], [7.527, 10.039, 14.126], [6.342, 7.709, 15.604], [1.14, 9.244, 12.144], [4.016, 9.025, 15.907], [4.634, 7.203, 16.327], [1.051, 8.527, 16.51], [4.351, 1.243, 14.607], [3.31, 10.312, 14.737], [3.538, 3.633, 15.658], [7.903, 4.274, 18.698], [4.117, 3.578, 13.459], [4.469, 3.846, 17.174], [9.32, 4.805, 17.332], [7.672, 1.132, 15.825], [5.352, 4.375, 19.103], [5.574, 8.261, 13.163], [2.83, 1.828, 10.796], [7.126, 9.774, 17.16], [2.986, 3.697, 18.449], [7.987, 6.08, 20.459], [5.911, 2.644, 17.157]]}, "structure_after_r2SCAN": {"cell_angstrom": [10.5, 10.5, 30.0], "elements": "O Si O Si O O O Si Si Si Si O O O O O O O Si O O O O O O O O Si Si O O O Si Si Si Si O O O O O Si O Si Si O O Si O O O Si Si Si O O Si O O O O O O O O O O Si Si O O Si O O O O Hf O Hf O Hf O O O O O O O Hf O O O O Hf O Hf Hf Hf Hf Hf O O O O O O O O Hf Hf O O O O O O O O Hf Hf O O Hf O Hf O O Hf O Hf O Hf O O Hf O Hf O Hf Hf O Hf O O O Ta O O O O O Ta O Ta O O Ta O O Pm Ta Ta Pm O O O O O O O", "tags": "11100011011101111000110011011101001011001111000111100000000100000100000112211211111112122112122122112222121111211122211212222222211211212212112211111111111111111111111111", "positions_angstrom": [[9.625, 9.777, 16.223], [1.768, 3.02, 11.064], [6.964, 2.462, 10.32], [8.991, 2.382, 6.551], [5.299, 9.043, 7.45], [9.316, 6.219, 5.465], [0.271, 2.391, 11.082], [9.64, 1.279, 11.32], [4.609, 7.704, 8.033], [4.696, 6.698, 13.017], [7.268, 2.738, 11.926], [1.934, 6.733, 9.857], [9.418, 9.768, 7.812], [10.24, -0.047, 11.992], [7.164, 5.568, 10.112], [2.73, 9.536, 12.947], [4.099, 5.297, 9.883], [3.86, 3.095, 8.338], [1.38, 1.75, 6.91], [6.755, 5.609, 5.457], [3.472, 6.915, 11.974], [4.427, 7.785, 9.639], [10.026, 8.776, 5.464], [5.055, 3.831, 6.198], [7.87, 4.245, 12.168], [8.929, 0.852, 9.924], [8.08, 2.36, 7.904], [3.468, 6.713, 10.384], [0.462, 9.292, 15.461], [7.814, 6.953, 12.412], [10.437, 7.407, 7.662], [8.514, 1.786, 12.353], [5.292, 5.45, 6.131], [2.692, 6.386, 6.482], [2.564, 0.7, 9.628], [8.342, 5.941, 9.09], [5.618, 5.538, 12.296], [9.812, 5.781, 9.911], [0.071, 2.704, 6.823], [8.96, 0.892, 5.846], [1.866, 4.019, 9.788], [1.476, 6.679, 17.153], [2.218, 3.707, 12.418], [0.429, 6.828, 10.449], [9.948, 10.167, 6.314], [8.339, 5.241, 7.65], [8.464, 3.611, 5.632], [7.619, 1.486, 9.195], [0.666, 7.23, 11.998], [9.866, 7.967, 18.558], [6.001, 2.504, 12.826], [4.161, 2.634, 6.816], [5.199, 0.071, 7.965], [8.218, 5.172, 6.031], [0.951, 0.298, 6.311], [2.693, 2.35, 6.144], [10.4, 7.28, 6.032], [2.547, 5.174, 7.575], [3.906, 0.121, 8.943], [10.394, 8.372, 10.051], [8.208, 7.57, 8.931], [5.4, 6.366, 7.498], [3.919, 6.022, 5.447], [6.625, 0.3, 8.672], [1.715, 1.569, 8.473], [1.871, 9.962, 10.44], [4.995, 1.237, 6.839], [9.597, 8.398, 8.662], [3.162, 4.442, 8.902], [3.12, 7.67, 7.376], [1.366, 6.71, 5.63], [7.17, 5.623, 11.745], [1.704, -0.093, 15.55], [1.671, 9.12, 24.441], [1.672, 5.623, 24.445], [-0.018, 0.433, 18.851], [3.766, 3.81, 20.386], [1.67, 2.12, 24.441], [6.567, 9.372, 19.102], [10.325, 5.679, 20.76], [3.816, 0.242, 20.33], [2.747, 5.463, 20.372], [5.21, 2.079, 20.82], [5.288, 5.809, 20.654], [0.296, 5.568, 16.986], [4.077, 3.873, 22.432], [4.854, 7.145, 18.288], [9.326, 3.878, 22.43], [2.822, 7.371, 24.017], [5.191, 9.031, 20.663], [-0.001, 9.096, 20.788], [9.33, 7.37, 22.432], [8.108, 5.8, 17.244], [2.819, 0.371, 24.014], [6.597, 0.373, 22.628], [1.333, 1.992, 19.141], [0.236, 9.121, 22.912], [5.487, 5.622, 22.916], [3.72, 7.167, 20.18], [9.018, 7.345, 20.342], [9.323, 0.377, 22.429], [1.351, 3.873, 22.627], [9.363, 9.125, 24.38], [9.361, 2.125, 24.381], [7.974, 2.22, 20.646], [9.364, 5.622, 24.387], [8.979, 2.932, 16.076], [7.379, 7.48, 18.932], [1.125, 9.15, 19.131], [9.222, 3.947, 20.366], [6.601, 3.874, 22.626], [2.648, 2.076, 20.652], [0.032, 2.159, 20.784], [2.678, 8.956, 20.453], [4.073, 0.372, 22.431], [6.924, 5.622, 24.444], [4.114, 9.123, 24.389], [1.961, 7.324, 18.596], [6.504, 2.125, 19.226], [8.068, 0.373, 24.013], [2.429, 0.284, 18.772], [4.114, 5.62, 24.385], [8.073, 7.372, 24.015], [1.356, 7.372, 22.625], [2.819, 3.87, 24.015], [6.92, 2.124, 24.442], [6.604, 7.371, 22.627], [5.483, 2.124, 22.915], [6.922, 9.121, 24.442], [9.107, 0.49, 20.331], [7.98, 9.282, 20.541], [5.484, 9.121, 22.916], [5.225, 0.433, 18.921], [5.415, 5.065, 16.854], [0.234, 2.123, 22.912], [7.776, 0.604, 18.7], [8.071, 3.873, 24.015], [1.348, 0.372, 22.625], [8.513, 7.844, 16.985], [0.236, 5.623, 22.916], [2.848, 6.098, 16.551], [6.513, 5.608, 18.868], [4.078, 7.378, 22.434], [4.11, 2.122, 24.384], [4.256, 6.003, 14.408], [7.343, 8.016, 14.019], [0.393, 8.963, 13.897], [10.41, 3.511, 18.638], [8.828, 7.469, 15.056], [7.491, 9.817, 14.223], [6.378, 7.281, 15.58], [1.055, 9.139, 12.067], [4.025, 8.625, 15.809], [4.618, 6.836, 16.265], [0.998, 8.027, 16.349], [4.239, 0.996, 14.506], [3.328, 9.99, 14.666], [3.511, 3.316, 15.602], [7.874, 3.759, 18.582], [4.101, 3.362, 13.471], [4.458, 3.415, 17.111], [9.309, 4.285, 17.222], [7.792, 0.718, 16.03], [5.313, 3.867, 19.044], [5.471, 8.073, 13.264], [2.85, 1.807, 10.788], [7.118, 9.274, 17.106], [2.967, 3.169, 18.366], [7.903, 5.539, 20.357], [5.891, 2.191, 17.061]]}, "notes_on_the_results": {"known_limit": "Where our DFT code holds a lanthanide's 4f shell in the core, it uses pslibrary's PAW files with an added f projector. That projector was set by agreement with VASP, so a repeat in VASP isn't wholly independent. "}, "run_times": ["melt and quench of 2 cells with the learned potential PET-MAD, 64 runs (170 atoms): 2,063 to 6,745 s each on 4 vCPUs (AMD EPYC, Intel Xeon).", "r²SCAN relaxation in our DFT code, 128 runs (170 atoms): 132 to 729 s each on 16 vCPUs (AMD EPYC, Intel Xeon).", "HSE06 single point in our DFT code, 4 runs (170 atoms): 686 to 1,830 s each on 16 vCPUs (AMD EPYC, Intel Xeon)."]}